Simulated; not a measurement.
{"formula": "Ti2Cu3", "space_group": "P4/nmm", "property": "relaxed structure and formation energy", "method": {"name": "r²SCAN", "program": "dft", "known_error": "On alloys and other crystals with few anions or none in our tests, it missed measured formation enthalpies by 0.05 eV per atom and volumes by 1.5% on average."}, "notes": ["A learned potential took the relaxation's first steps, and DFT finished it. No distortion of lower symmetry was looked for, except any that an order of spins or orbitals brings, so the crystal may be unstable against one.", "The hull is built from a list of measured and predicted phases of these elements, in the same method. Most of those were relaxed by a learned potential and then loosely by DFT, which in a few left the potential's cell as it was.", "In our tests the cohesive energies of 22 transition metals missed by 0.4 eV per atom on average, and a compound carries its elements' errors in proportion.", "The states at the Fermi level are averaged over about 0.1 eV.", "A label such as Ti1 counts that element's sites, in the structure's order.", "The formation energy is relative to ω-Ti (lower in r²SCAN than its usual form) and fcc Cu.", "r²SCAN can give a metal moments that are too large, or that the real one lacks, and can choose the wrong order."], "caution": "Some of these results are doubtful; see the notes after them.", "structure": {"origin_choice": 2, "cell": {"a": 3.119, "c": 13.92}, "sites": [["Ti", "2c", 0.25, 0.25, 0.0609], ["Ti", "2c", 0.25, 0.25, 0.6459], ["Cu", "2c", 0.25, 0.25, 0.2549], ["Cu", "2c", 0.25, 0.25, 0.4556], ["Cu", "2c", 0.25, 0.25, 0.8357]], "relaxed_in": "r²SCAN", "before_relaxation": {"source": "a measured one from the Crystallography Open Database", "space_group": "P4/nmm", "origin_choice": 2, "cell": {"a": 3.13, "c": 13.95}, "sites": [["Ti", "2c", 0.25, 0.25, 0.065], ["Ti", "2c", 0.25, 0.25, 0.645], ["Cu", "2c", 0.25, 0.25, 0.255], ["Cu", "2c", 0.25, 0.25, 0.455], ["Cu", "2c", 0.25, 0.25, 0.835]]}}, "values": {"formation_energy_eV_per_atom": -0.135, "energy_above_hull_meV_per_atom": 2, "cohesive_energy_eV_per_atom": 4.35, "band_gap_eV": 0.0, "states_at_fermi_level_per_eV_per_atom": 0.3, "unenhanced_sommerfeld_coefficient_mJ_per_K2_per_mol_of_atoms": 0.71, "density_g_per_cm3": 7.02, "volume_Å3_per_atom": 13.54, "magnetic_order": "antiferromagnetic", "kind_of_order_is_decided_in_this_method": true, "net_moment_μB_per_formula_unit": 0.0, "dimensions_of_bonding": 3, "is_polar": false, "nearest_neighbours_Å": {"Cu–Cu": 2.53, "Ti–Cu": 2.6}, "neighbours": {"Ti1": "6 Cu (4 at 2.63, 1 at 2.70 and 1 at 3.13 Å) and 8 Ti (4 at 2.78 and 4 at 3.12 Å)", "Ti2": "10 Cu at 2.60 to 2.65 Å and 4 Ti at 3.12 Å", "Cu1": "5 Cu (4 at 2.54 and 1 at 2.79 Å) and 5 Ti (4 at 2.60 and 1 at 2.70 Å)", "Cu2": "5 Cu (4 at 2.53 and 1 at 2.79 Å) and 5 Ti (4 at 2.62 and 1 at 2.65 Å)", "Cu3": "4 Cu at 2.54 Å and 6 Ti (4 at 2.63, 1 at 2.64 and 1 at 3.13 Å) [4 more Cu at 3.12 Å]"}, "lowest_mixture_of_other_formulas": [{"formula": "Ti3Cu4", "space_group": "I4/mmm", "share_of_atoms": 0.7, "formation_energy_eV_per_atom": -0.14, "structure_is_from": "the Materials Project"}, {"formula": "TiCu2", "space_group": "Cmcm", "share_of_atoms": 0.3, "formation_energy_eV_per_atom": -0.129, "structure_is_from": "the Materials Project"}], "energy_above_that_mixture_meV_per_atom": 2}, "measured": ["Measured at an unlisted temperature: a = 3.130 Å and c = 13.950 Å (Naturwissenschaften 51, 507, 1964; COD 1525232). The relaxed volume is 0.9% smaller. In the measured cell, the relaxed fractional coordinates put every atom within 0.06 Å of its measured place.", "Measured: formation enthalpy -46.8 kJ/mol (calorimetry).", "Measured: volume 13.67 Å³/atom (diffraction)."], "notes_on_the_results": {"notes": ["Learned potentials relaxed some other structures of this formula and put them higher, and DFT didn't calculate them, so one may still be lower. The nearest is in space group I4/mmm, and is estimated to lie about 50 meV per atom higher.", "The relaxed crystal is itself among the listed phases, one from the Materials Project, and the Materials Project or the COD lists a sample in its space group."]}, "run_times": {"relaxation_and_ground_state": ["r²SCAN single point, 7 runs (10 atoms): from 14 s (324 k-points, light settings) to 58 s (392 k-points, spin-polarised, light settings) on 4 vCPUs, summing to 4.5 min.", "r²SCAN single point, 8 runs (spin-polarised): from 13 s (20 atoms, 162 k-points, light settings) to 87 s (40 atoms, 128 k-points, light settings) on 16 vCPUs, summing to 6.1 min.", "r²SCAN relaxation (10 atoms, 288 k-points, spin-polarised, 6 steps): 52 s on 16 vCPUs (AMD EPYC).", "r²SCAN single point with band energies (20 atoms, 338 k-points, bands at 120 k-points, spin-polarised): 97 s on 16 vCPUs (Intel Xeon).", "Together these used 2.6 vCPU-hours."]}}